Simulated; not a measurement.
{"material": "Mg₂Er on AlGaSb₂(001)", "family": "metallic compounds on III–V and II–VI semiconductors", "design": {"semiconductor": "AlGaSb2", "face": "(001)", "contact": "Mg2Er"}, "name": "Mg₂Er on AlGaSb₂(001)", "semiconductor": "AlGaSb2", "semiconductor_face": "(001)", "contact": "Mg2Er", "contact_structure": "relaxed from COD 1524755", "contact_space_group": "P6_3/mmc", "spin": "none, so any magnetic order is left out", "terminating_element": null, "segregated_element": null, "method": "Periodic cells of alternating semiconductor and contact, each with two interfaces and its own orientation of the contact, which takes the strain. The learned potential PET-MAD chose each cell's endings and arrangement. Our DFT code then relaxed all but the semiconductor's middle in r²SCAN (PAW, 480 eV). A barrier joins r²SCAN's Fermi level to the bulk's HSE06 band edges through the electrostatic potential in that middle, with spin–orbit coupling in the valence edge. It and the interface energy are means of the cell's two interfaces. The interface energy is against the bulk semiconductor and the strained contact, whose strain energy is the learned potential's, at the chemical potentials given, which are in the middle of any range that is left free, and against the pure element for any added atoms. That with no reservoir has each cell at the potentials that favour it least, of those that the two crystals allow with the difference between the two mixed elements held as given. A relaxation has settled once its forces are under 0.12 eV/Å and the next step promises under 0.03 eV, or once they are under 0.35 eV/Å and two steps have gained under 0.03 eV.", "check_against_measurements": {"summary": "This method failed its comparison with measurements on such contacts. Against 47 published barriers of cleanly laid contacts on III–V crystals, nearly all pure metals and two on an antimony-covered face, it was 0.30 eV off (root mean square), and 0.19 eV too low on average. The difference between two contacts on one crystal was 0.22 eV off, which is worse than the 0.17 eV of predicting none, though the difference between two semiconductors under one metal did beat that. These compounds, the ordered alloys and interface energies are unchecked. So these values are this method's, and aren't known to be a real contact's.", "properties": {}}, "known_limit": "Where our DFT code holds a lanthanide's 4f shell in the core, it uses pslibrary's PAW files with an added f projector. That projector was set by agreement with VASP, so a repeat in VASP isn't wholly independent.", "notes": ["the 4f electrons of Er are held in the core, as for a trivalent atom", "every interface is clean and at 0 K; the search lets the outer 3 to 4 Å of each crystal mix, which for a reactive metal can take up most or all of the contact, as that may be only 11 Å thick", "the search is short and can miss the lowest arrangement, and the barriers have no image lowering or band bending", "the k-mesh is shifted to leave out the zone's centre, so states at a band's very edge aren't sampled; a negative barrier means that the Fermi level lies in the band, and its size is rough", "VASP supplied the band edges' small steps from the k-mesh to the true extrema, and the spin–orbit shift", "the learned potential was given Y in place of Er", "the two mixed elements' chemical potentials differ as the energies of formation of AlSb and GaSb do, or as nearly as the contact allows", "AlGaSb₂ is an ordered crystal, which stands for the alloy with equal parts", "a parent compound's calculated gap is 0.2 to 0.4 eV too narrow, so this crystal's is probably narrower than the real alloy's"], "caution": "Some of these results are doubtful; see the notes after them.", "electron_barrier_eV": 0.4, "hole_barrier_eV": 0.45, "hse06_band_gap_eV": 0.85, "interface_energy_J_per_m2": -0.66, "interface_energy_with_no_reservoir_J_per_m2": -0.54, "values_are": "means over the cells", "cells_without_a_result": 0, "barrier_standard_error_eV": 0.31, "barrier_standard_error_is": "from the difference between a cell's two interfaces", "chemical_potentials_against_the_elements_eV": {"Al": -0.3, "Ga": -0.23, "Sb": -0.23, "Mg": -0.06, "Er": -0.13}, "cells": [{"contact_face": "(0001)", "contact_strains_percent": [2.7, -1.2], "area_angstrom2": 95.0, "formula": "Al21Er24Ga20Mg39Sb45", "electron_barrier_eV": 0.4, "hole_barrier_eV": 0.45, "interface_energy_J_per_m2": -0.66, "rough_electron_barriers_at_the_semiconductors_upper_and_lower_faces_from_the_field_in_its_middle_eV": [0.71, 0.08], "depth_of_the_deepest_atom_whose_bonding_differs_from_the_bulks_angstrom": 4.7, "k_mesh": [4, 2, 1], "largest_force_eV_per_angstrom": 0.044, "relaxation_settled": true, "thickest_mixed_layer_angstrom": 5.2, "contact_atoms": 63, "contact_atoms_over_3.6_angstrom_from_the_semiconductors": 29, "structure_from_the_learned_potential": {"lattice_angstrom": [[4.358, 4.358, 0.0], [-13.075, 8.716, 0.0], [2.995, -2.3, 43.091]], "species": ["Mg", "Mg", "Mg", "Mg", "Mg", "Mg", "Mg", "Mg", "Mg", "Sb", "Er", "Er", "Sb", "Mg", "Sb", "Er", "Er", "Er", "Al", "Al", "Sb", "Sb", "Al", "Al", "Er", "Al", "Mg", "Sb", "Sb", "Sb", "Sb", "Sb", "Ga", "Ga", "Ga", "Ga", "Ga", "Sb", "Sb", "Sb", "Sb", "Sb", "Al", "Al", "Al", "Al", "Al", "Sb", "Sb", "Sb", "Sb", "Sb", "Ga", "Ga", "Ga", "Ga", "Ga", "Sb", "Sb", "Sb", "Sb", "Sb", "Al", "Al", "Al", "Al", "Al", "Sb", "Sb", "Sb", "Sb", "Sb", "Ga", "Ga", "Ga", "Ga", "Ga", "Sb", "Sb", "Sb", "Sb", "Sb", "Al", "Al", "Al", "Al", "Al", "Sb", "Sb", "Sb", "Sb", "Sb", "Mg", "Ga", "Ga", "Er", "Sb", "Er", "Er", "Er", "Ga", "Ga", "Sb", "Ga", "Mg", "Mg", "Al", "Sb", "Sb", "Sb", "Er", "Er", "Mg", "Mg", "Mg", "Mg", "Mg", "Mg", "Mg", "Mg", "Mg", "Mg", "Er", "Er", "Er", "Mg", "Mg", "Mg", "Er", "Er", "Er", "Mg", "Mg", "Mg", "Mg", "Mg", "Mg", "Mg", "Mg", "Mg", "Er", "Er", "Er", "Mg", "Mg", "Mg", "Er", "Er", "Er"], "cartesian_positions_angstrom": [[2.034, 4.003, -16.284], [-0.174, 1.79, -16.245], [-6.784, 6.168, -15.994], [-3.758, 5.42, -15.982], [-8.246, 12.026, -16.028], [-1.647, 7.562, -15.979], [-0.907, 4.745, -16.064], [-7.542, 9.001, -15.934], [-9.649, 6.852, -15.894], [-3.056, 2.5, -15.066], [-10.48, 9.993, -14.327], [-4.426, 8.082, -14.135], [0.417, 3.44, -13.686], [-7.278, 10.753, -13.48], [-5.987, 5.102, -13.352], [3.318, 4.818, -13.195], [-0.571, 6.358, -12.63], [-8.354, 7.235, -12.546], [-2.085, 3.465, -12.543], [-3.547, 5.716, -12.181], [-11.182, 8.707, -11.801], [-5.87, 8.894, -11.709], [2.269, 2.781, -11.067], [2.092, 5.777, -10.71], [-2.709, 8.524, -10.486], [-6.604, 10.965, -10.216], [-2.219, 4.502, -9.799], [-4.642, 6.281, -9.461], [-0.155, 6.576, -9.379], [0.006, 2.264, -9.413], [-8.525, 6.662, -9.251], [-8.951, 10.914, -9.12], [-8.711, 8.762, -7.624], [-4.355, 4.38, -7.644], [-4.398, 8.665, -7.774], [0.016, 0.085, -7.728], [-0.001, 4.351, -7.697], [-10.896, 8.716, -6.152], [-6.537, 4.358, -6.152], [-6.537, 8.716, -6.152], [2.179, 4.358, -6.152], [-2.179, 4.358, -6.152], [-6.537, 10.896, -4.608], [-2.179, 6.537, -4.608], [-6.537, 6.537, -4.608], [-10.896, 10.896, -4.608], [-2.179, 2.179, -4.608], [-8.716, 6.537, -3.064], [0.0, 6.537, -3.064], [-4.358, 6.537, -3.064], [-8.716, 10.896, -3.064], [0.0, 2.179, -3.064], [-8.716, 8.716, -1.532], [-4.358, 4.358, -1.532], [-4.358, 8.716, -1.532], [0.0, 0.0, -1.532], [0.0, 4.358, -1.532], [-10.896, 8.716, 0.0], [-6.537, 4.358, 0.0], [-6.537, 8.716, 0.0], [2.179, 4.358, 0.0], [-2.179, 4.358, 0.0], [-6.537, 10.896, 1.544], [-2.179, 6.537, 1.544], [-6.537, 6.537, 1.544], [-10.896, 10.896, 1.544], [-2.179, 2.179, 1.544], [-8.716, 6.537, 3.088], [0.0, 6.537, 3.088], [-4.358, 6.537, 3.088], [-8.716, 10.896, 3.088], [0.0, 2.179, 3.088], [-8.716, 8.716, 4.62], [-4.358, 4.358, 4.62], [-4.358, 8.716, 4.62], [0.0, 0.0, 4.62], [0.0, 4.358, 4.62], [-10.896, 8.716, 6.152], [-6.537, 4.358, 6.152], [-6.537, 8.716, 6.152], [2.179, 4.358, 6.152], [-2.179, 4.358, 6.152], [-6.572, 10.894, 7.681], [-2.17, 6.514, 7.76], [-6.48, 6.544, 7.723], [-10.978, 10.858, 7.663], [-2.177, 2.238, 7.705], [-8.742, 6.366, 9.173], [0.004, 2.144, 9.266], [-8.792, 11.042, 9.222], [0.04, 6.313, 9.301], [-4.343, 6.653, 9.336], [2.12, 4.417, 10.101], [-9.056, 8.678, 10.553], [-4.325, 4.196, 10.638], [-8.678, 6.211, 12.154], [-2.049, 4.549, 12.211], [0.184, 2.388, 12.246], [-8.68, 11.041, 12.268], [-4.459, 6.556, 12.405], [-2.067, 8.438, 12.428], [-10.829, 8.641, 12.651], [-6.722, 8.603, 12.637], [2.55, 4.584, 12.839], [-2.577, 2.583, 14.369], [-6.368, 10.821, 14.628], [-3.652, 8.802, 14.659], [-4.933, 4.532, 14.743], [0.718, 4.094, 14.798], [-9.779, 9.911, 14.926], [-1.844, 6.005, 15.013], [-0.126, 0.152, 15.289], [-7.508, 7.501, 15.426], [-4.53, 6.784, 16.984], [-5.153, 9.684, 17.153], [-0.874, 3.134, 17.183], [2.006, 2.473, 17.213], [-6.622, 4.552, 17.236], [-10.304, 8.171, 17.248], [-3.721, 3.901, 17.289], [-8.027, 10.409, 17.255], [1.338, 5.337, 17.294], [-1.611, 6.025, 19.025], [-0.132, 0.262, 18.988], [-7.326, 7.474, 18.984], [-2.558, 2.67, 19.726], [-9.772, 9.909, 19.637], [-4.001, 8.436, 19.65], [0.838, 3.632, 20.262], [-6.376, 10.876, 20.222], [-4.977, 5.065, 20.261], [-2.051, 4.382, 22.169], [-9.289, 11.652, 22.035], [-7.829, 5.811, 22.11], [0.072, 6.506, 22.165], [-11.521, 9.43, 22.035], [-5.706, 7.938, 22.113], [-2.756, 7.211, 22.146], [-1.302, 1.424, 22.096], [-8.535, 8.663, 22.071], [0.86, 3.644, 23.971], [-6.392, 10.879, 23.861], [-4.958, 5.037, 24.008], [-2.518, 2.627, 24.631], [-9.813, 9.953, 24.471], [-3.98, 8.437, 24.628], [-1.583, 6.004, 25.332], [-0.089, 0.271, 25.017], [-7.373, 7.458, 25.158]]}, "structure_relaxed_in_r2scan": {"lattice_angstrom": [[4.358, 4.358, 0.0], [-13.075, 8.716, 0.0], [3.045, -2.311, 42.867]], "species": ["Mg", "Mg", "Mg", "Mg", "Mg", "Mg", "Mg", "Mg", "Mg", "Sb", "Er", "Er", "Sb", "Mg", "Sb", "Er", "Er", "Er", "Al", "Al", "Sb", "Sb", "Al", "Al", "Er", "Al", "Mg", "Sb", "Sb", "Sb", "Sb", "Sb", "Ga", "Ga", "Ga", "Ga", "Ga", "Sb", "Sb", "Sb", "Sb", "Sb", "Al", "Al", "Al", "Al", "Al", "Sb", "Sb", "Sb", "Sb", "Sb", "Ga", "Ga", "Ga", "Ga", "Ga", "Sb", "Sb", "Sb", "Sb", "Sb", "Al", "Al", "Al", "Al", "Al", "Sb", "Sb", "Sb", "Sb", "Sb", "Ga", "Ga", "Ga", "Ga", "Ga", "Sb", "Sb", "Sb", "Sb", "Sb", "Al", "Al", "Al", "Al", "Al", "Sb", "Sb", "Sb", "Sb", "Sb", "Mg", "Ga", "Ga", "Er", "Sb", "Er", "Er", "Er", "Ga", "Ga", "Sb", "Ga", "Mg", "Mg", "Al", "Sb", "Sb", "Sb", "Er", "Er", "Mg", "Mg", "Mg", "Mg", "Mg", "Mg", "Mg", "Mg", "Mg", "Mg", "Er", "Er", "Er", "Mg", "Mg", "Mg", "Er", "Er", "Er", "Mg", "Mg", "Mg", "Mg", "Mg", "Mg", "Mg", "Mg", "Mg", "Er", "Er", "Er", "Mg", "Mg", "Mg", "Er", "Er", "Er"], "cartesian_positions_angstrom": [[1.997, 4.066, -16.181], [-0.201, 1.825, -16.14], [-6.803, 6.211, -15.91], [-3.785, 5.453, -15.901], [-8.271, 12.078, -15.961], [-1.675, 7.584, -15.89], [-0.957, 4.756, -15.952], [-7.592, 9.034, -15.875], [-9.666, 6.873, -15.834], [-3.085, 2.508, -15.038], [-10.472, 10.077, -14.271], [-4.448, 8.161, -14.154], [0.452, 3.495, -13.585], [-7.312, 10.74, -13.403], [-5.981, 5.065, -13.285], [3.351, 4.861, -13.139], [-0.554, 6.366, -12.629], [-8.388, 7.192, -12.53], [-2.076, 3.508, -12.544], [-3.51, 5.778, -12.298], [-11.129, 8.72, -11.809], [-5.869, 8.82, -11.693], [2.363, 2.784, -11.113], [2.054, 5.797, -10.712], [-2.748, 8.447, -10.518], [-6.602, 10.952, -10.258], [-2.265, 4.51, -9.844], [-4.666, 6.277, -9.453], [-0.21, 6.571, -9.384], [0.024, 2.259, -9.449], [-8.537, 6.627, -9.267], [-8.929, 10.916, -9.103], [-8.711, 8.734, -7.63], [-4.355, 4.35, -7.654], [-4.396, 8.645, -7.761], [0.014, 0.102, -7.723], [-0.006, 4.336, -7.718], [-10.896, 8.716, -6.152], [-6.537, 4.358, -6.152], [-6.537, 8.716, -6.152], [2.179, 4.358, -6.152], [-2.179, 4.358, -6.152], [-6.537, 10.896, -4.608], [-2.179, 6.537, -4.608], [-6.537, 6.537, -4.608], [-10.896, 10.896, -4.608], [-2.179, 2.179, -4.608], [-8.716, 6.537, -3.064], [0.0, 6.537, -3.064], [-4.358, 6.537, -3.064], [-8.716, 10.896, -3.064], [0.0, 2.179, -3.064], [-8.716, 8.716, -1.532], [-4.358, 4.358, -1.532], [-4.358, 8.716, -1.532], [0.0, 0.0, -1.532], [0.0, 4.358, -1.532], [-10.896, 8.716, 0.0], [-6.537, 4.358, 0.0], [-6.537, 8.716, 0.0], [2.179, 4.358, 0.0], [-2.179, 4.358, 0.0], [-6.537, 10.896, 1.544], [-2.179, 6.537, 1.544], [-6.537, 6.537, 1.544], [-10.896, 10.896, 1.544], [-2.179, 2.179, 1.544], [-8.716, 6.537, 3.088], [0.0, 6.537, 3.088], [-4.358, 6.537, 3.088], [-8.716, 10.896, 3.088], [0.0, 2.179, 3.088], [-8.716, 8.716, 4.62], [-4.358, 4.358, 4.62], [-4.358, 8.716, 4.62], [0.0, 0.0, 4.62], [0.0, 4.358, 4.62], [-10.896, 8.716, 6.152], [-6.537, 4.358, 6.152], [-6.537, 8.716, 6.152], [2.179, 4.358, 6.152], [-2.179, 4.358, 6.152], [-6.573, 10.893, 7.709], [-2.151, 6.505, 7.752], [-6.504, 6.548, 7.74], [-10.98, 10.851, 7.678], [-2.186, 2.243, 7.71], [-8.754, 6.404, 9.248], [-0.004, 2.114, 9.285], [-8.811, 11.03, 9.261], [0.046, 6.32, 9.312], [-4.338, 6.605, 9.322], [2.102, 4.433, 10.178], [-9.123, 8.696, 10.624], [-4.358, 4.18, 10.678], [-8.724, 6.198, 12.221], [-2.097, 4.558, 12.245], [0.082, 2.404, 12.24], [-8.699, 11.107, 12.277], [-4.431, 6.576, 12.347], [-2.074, 8.494, 12.467], [-10.85, 8.746, 12.761], [-6.74, 8.576, 12.543], [2.52, 4.598, 12.894], [-2.49, 2.578, 14.449], [-6.438, 10.75, 14.668], [-3.697, 8.76, 14.697], [-5.067, 4.708, 14.776], [0.71, 3.976, 14.818], [-9.584, 9.915, 14.948], [-1.793, 6.014, 14.948], [-0.047, 0.169, 15.242], [-7.486, 7.476, 15.443], [-4.486, 6.796, 16.949], [-5.16, 9.691, 17.188], [-0.851, 3.129, 17.162], [2.032, 2.486, 17.148], [-6.607, 4.552, 17.242], [-10.323, 8.208, 17.2], [-3.686, 3.916, 17.216], [-8.004, 10.486, 17.294], [1.365, 5.346, 17.219], [-1.572, 6.01, 19.032], [-0.108, 0.279, 18.959], [-7.335, 7.485, 18.99], [-2.553, 2.684, 19.655], [-9.774, 9.916, 19.596], [-4.006, 8.416, 19.611], [0.863, 3.634, 20.196], [-6.346, 10.886, 20.196], [-4.954, 5.057, 20.234], [-2.023, 4.392, 22.09], [-9.262, 11.665, 21.96], [-7.828, 5.819, 22.018], [0.088, 6.498, 22.073], [-11.514, 9.43, 21.959], [-5.714, 7.925, 22.049], [-2.743, 7.203, 22.068], [-1.28, 1.416, 21.983], [-8.53, 8.66, 22.009], [0.903, 3.64, 23.802], [-6.384, 10.847, 23.735], [-4.975, 5.073, 23.894], [-2.509, 2.639, 24.513], [-9.815, 9.978, 24.366], [-3.995, 8.439, 24.516], [-1.565, 6.018, 25.139], [-0.062, 0.317, 24.874], [-7.382, 7.471, 24.996]]}}], "notes_on_the_results": {"notes": ["in cell 1 the two interfaces together are rich in the semiconductor's anions, as the search could choose among a face's endings and add atoms; a real contact with fewer to draw on could have another barrier", "at electron barriers under 0.15 eV the Fermi level is inside r²SCAN's own conduction band, whose electrons may hold the barrier up", "in its cell the two crystals have mixed, so the interface isn't abrupt: the barrier there is that of the mixed layer found, and not of the contact's own crystal and face, and the interface energy includes the heat of that reaction, as far as this thin cell and short search let it go", "the search could add or remove atoms at the chemical potentials given, as if from a reservoir, and the interface energy includes what that gained; had the two crystals been their only source, with pure elements left over or the alloy's proportions shifted, the same cells would give −0.54 J/m², or less if those elements reacted in turn", "along (001) this ordered alloy is a stack of pure planes, and the search tried only three of each face's four endings, so which parent compound's layer meets the contact, and a surplus of up to a plane, may come from that limit or from only a slight preference"]}, "run_times": ["structure search with the learned potential PET-MAD (149 atoms): 645 s on 16 vCPUs (AMD EPYC).", "r²SCAN relaxation in our DFT code (149 atoms): 312 s on 16 vCPUs (Intel Xeon).", "r²SCAN single point in our DFT code (149 atoms): 978 s on 16 vCPUs (AMD EPYC)."]}